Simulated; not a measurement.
{"property": "core-level binding energies and their shifts (XPS)", "surface": "bare W(110)", "species": "EtCOOH (propionic acid), adsorbed whole. 1 of its C is bonded to 1 W of the surface; 1 of its O is bonded to 2 W of the surface; 1 of its O is bonded to 1 W of the surface.", "structure_from": "r²SCAN+rVV10 in our DFT code relaxed it, after a search with a learned potential. It's the lowest structure found in which the adsorbate stays whole, and its reactions, which may lead lower, weren't searched for. In that functional it lies at -2.18 eV from the clean slab and the free adsorbate.", "series": ["Core levels after adsorption of the carboxylic acids, RCOOH, on bare W(110), changing the group R", "Core levels after adsorption of ethyl compounds, EtX, on bare W(110), changing the head group X", "Core levels after adsorption of EtCOOH on the close-packed faces of bare metals, changing the metal", "Core levels after adsorption of EtCOOH on the metals, nitrides and oxides that meet in selective deposition, changing the surface"], "slab": "The slab was cut from the bulk crystal, with 4 atomic layers. The lowest 2 are held at the bulk's places. Here its cell has 64 W, 3 C, 2 O and 6 H in all, on 1.13 nm², which makes 0.88 of the added species per nm².", "definition": "A binding energy is the energy that takes one electron out of that atom's core shell, with the other electrons relaxed and the nuclei held, as in the main line of an X-ray photoelectron spectrum (XPS). It counts from the Fermi level. For a shift from a gas, the clean face's work function is added. A shift is this line less the other, so that a positive one is a higher binding energy. Its initial-state part is the change in the depth of the shell's Kohn–Sham level without a hole, and its final-state part is the rest, which is negative where the hole is better screened. Satellites, multiplets and vibrations are left out.", "method": "Plane-wave PAW DFT in VASP 6.6.1, in r²SCAN, RPBE and PBEsol, all on that one structure, with a cutoff of 450 eV, real-space projectors, Gaussian smearing of 0.15 eV, a Γ-centred 3×3 mesh, and the Coulomb kernel cut off across the vacuum. The PAW files are W_sv_GW, C, O and H. Each energy is the difference of two self-consistent total energies, with and without the hole (ΔSCF). The hole is spherical and has no spin, and the rest of the core is frozen. The runs have no spin. The electron goes to the Fermi level. Our own classical correction, for a charge and its mirror image with the calculated dipole, takes out the repulsion of the hole's periodic images. Charges are Bader's, from critic2, and count the hole's own. They're only a rough guide to a shift, since a hole makes its atom's basin swell, and the border between two atoms of one element moves easily. So a species' gain of Bader electrons overstates what the hole draws from the slab, most of all where its atom is bonded to the surface. A bond here is a distance within about 0.4 Å of the sum of two covalent radii.", "scale": "The calculation gives only differences, so each functional is made to match one measured line of each element, which no shift depends on: O 1s at 539.9 eV in H2O gas (as given by Ozaki et al., 2016); C 1s at 290.84 eV in CH4 gas (as given by Wang and Chong, 2025); W 4f7/2 at 31.4 eV from the Fermi level in tungsten (as given by the X-Ray Data Booklet).", "known_errors": "Our lab check was on faces of metals, clean and with atoms or small molecules. r²SCAN missed 19 measured shifts of the substrate's own top atoms by 0.07 eV on average, or 20% of their mean size (RPBE by 0.06 eV and PBEsol by 0.06 eV), and by 0.1 at most, and had the right sign in 15 of the 15 of 0.2 eV or more. It missed 34 binding energies by 0.20 eV on average, or 0.05% (RPBE by 0.26 eV and PBEsol by 0.27 eV), and by 0.7 at most. In a change of those from one species or surface to another it missed by 0.29 eV, or 23% of the changes' mean size. That met our own marks. It had no case like this one, with such a species on this sort of substrate, so these values' errors may be larger. On the molecules by which we chose the PAW files, r²SCAN's shifts differed on average from those of all-electron PySCF, whose whole core relaxes, by 0.03 eV for O (2%; 8 molecules; 0.05 eV in the final-state part alone), 0.05 eV for C (1%; 10 molecules; 0.03 eV in the final-state part alone) and 0.07 eV for W (1%; 4 molecules; 0.03 eV in the final-state part alone). In tests on Al, Cu or Ru, a line moved by 0.02 eV on average and 0.07 at most with the holes twice as far apart, at the same coverage (6 holes, in PBEsol); by 0.01 eV on average and 0.02 at most with a finer k-mesh (6 holes, in PBEsol); by 0.04 eV on average and 0.14 at most with a cutoff of 600 eV and exact projectors (6 holes, in r²SCAN). At the top of a tall species the holes' distance moved one by 0.11 eV. No thicker slab of a metal was tested. No shift of a surface species from a free molecule was checked against measurements, and such a one also has the error of the face's vacuum level. The lines are for this coverage, and include the field of the species in the other cells. In three PBEsol tests outside metals, a quarter of the coverage moved a line by 0.14 to 0.37 eV, or 14 to 27% of the species' change to the vacuum level. A line also depends on its structure: bonds 0.02 Å shorter moved one molecule's Hf 4f by 0.22 eV.", "substrate": {"about": "Its own lines are of a hole in a supercell of 64 atoms of the bulk crystal, at the slab's calculated lattice. The scales' crystals have lattices of their own, so even a pure metal's line can differ a little from the one that sets its scale.", "binding_energy_eV": {"W 4f7/2": {"r²SCAN": 31.39, "RPBE": 31.39, "PBEsol": 31.39}}, "clean_face's_work_function_eV": {"r²SCAN": 4.92, "RPBE": 4.68, "PBEsol": 4.92}, "work_function_with_the_species_in_r²SCAN_eV": 4.18}, "lines": [{"line": "O 1s", "atom": "O1", "which_is": "O in EtCOOH, bonded to C, and to 2 W of the surface", "atoms_like_it_with_itself": 1, "bond_lengths_ang": {"C": [1.45], "surface W": [2.11, 2.17]}, "height_over_the_clean_face's_outermost_heavy_atom_ang": 1.6, "binding_energy_eV": {"r²SCAN": 531.55, "RPBE": 531.6, "PBEsol": 531.79}, "shifts": [{"from": "free EtCOOH's O bonded to C", "eV": {"RPBE": -1.67, "PBEsol": -1.42}, "initial-state_part_in_r²SCAN_eV": 2.47, "final-state_part_in_r²SCAN_eV": -4.06}], "in_r²SCAN": {"bader_charge_without_and_with_the_hole_e": [-1.16, -0.76], "species'_gain_of_bader_electrons_with_the_hole": 0.58, "correction_for_the_hole's_images_already_included_eV": 0.0}}, {"line": "C 1s", "atom": "C2", "which_is": "C in EtCOOH, bonded to 2 O and C, and to W of the surface", "atoms_like_it_with_itself": 1, "bond_lengths_ang": {"O": [1.45, 1.47], "C": [1.51], "surface W": [2.2]}, "height_over_the_clean_face's_outermost_heavy_atom_ang": 2.0, "binding_energy_eV": {"r²SCAN": 286.43, "RPBE": 286.43, "PBEsol": 286.58}, "shifts": [{"from": "free EtCOOH's C bonded to 2 O and C", "eV": {"r²SCAN": -3.62, "RPBE": -3.56, "PBEsol": -3.37}, "initial-state_part_in_r²SCAN_eV": 0.19, "final-state_part_in_r²SCAN_eV": -3.81}], "in_r²SCAN": {"bader_charge_without_and_with_the_hole_e": [0.56, -0.17], "species'_gain_of_bader_electrons_with_the_hole": 0.66, "correction_for_the_hole's_images_already_included_eV": -0.01}}, {"line": "O 1s", "atom": "O3", "which_is": "O in EtCOOH, bonded to H and C, and to W of the surface", "atoms_like_it_with_itself": 1, "bond_lengths_ang": {"H": [0.97], "C": [1.47], "surface W": [2.2]}, "height_over_the_clean_face's_outermost_heavy_atom_ang": 2.1, "binding_energy_eV": {"r²SCAN": 533.3, "RPBE": 533.29, "PBEsol": 533.38}, "shifts": [{"from": "free EtCOOH's O bonded to H and C", "eV": {"r²SCAN": -1.79, "RPBE": -1.9, "PBEsol": -1.71}, "initial-state_part_in_r²SCAN_eV": 1.49, "final-state_part_in_r²SCAN_eV": -3.28}], "in_r²SCAN": {"bader_charge_without_and_with_the_hole_e": [-1.19, -0.84], "species'_gain_of_bader_electrons_with_the_hole": 0.54, "correction_for_the_hole's_images_already_included_eV": 0.0}}, {"line": "C 1s", "atom": "C4", "which_is": "C in EtCOOH, bonded to 2 H and 2 C", "atoms_like_it_with_itself": 1, "bond_lengths_ang": {"H": [1.09, 1.1], "C": [1.51, 1.52]}, "height_over_the_clean_face's_outermost_heavy_atom_ang": 3.4, "binding_energy_eV": {"r²SCAN": 284.98, "RPBE": 285.04, "PBEsol": 285.03}, "shifts": [{"from": "free EtCOOH's C bonded to 2 H and 2 C", "eV": {"r²SCAN": -1.54, "RPBE": -1.63, "PBEsol": -1.51}, "initial-state_part_in_r²SCAN_eV": 0.61, "final-state_part_in_r²SCAN_eV": -2.15}], "in_r²SCAN": {"bader_charge_without_and_with_the_hole_e": [0.03, -1.07], "species'_gain_of_bader_electrons_with_the_hole": 0.47, "correction_for_the_hole's_images_already_included_eV": -0.09}}, {"line": "C 1s", "atom": "C5", "which_is": "C in EtCOOH, bonded to 3 H and C", "atoms_like_it_with_itself": 1, "bond_lengths_ang": {"H": [1.09, 1.09, 1.1], "C": [1.52]}, "height_over_the_clean_face's_outermost_heavy_atom_ang": 3.5, "binding_energy_eV": {"r²SCAN": 284.58, "RPBE": 284.62, "PBEsol": 284.55}, "shifts": [{"from": "free EtCOOH's C bonded to 3 H and C", "eV": {"r²SCAN": -1.44, "RPBE": -1.57, "PBEsol": -1.48}, "initial-state_part_in_r²SCAN_eV": 0.78, "final-state_part_in_r²SCAN_eV": -2.22}], "in_r²SCAN": {"bader_charge_without_and_with_the_hole_e": [0.05, -1.13], "species'_gain_of_bader_electrons_with_the_hole": 0.37, "correction_for_the_hole's_images_already_included_eV": -0.1}}, {"line": "W 4f7/2", "atom": "W6", "which_is": "surface W bonded to 10 W, and to O of the species", "atoms_like_it_with_itself": 3, "bond_lengths_ang": {"W": "2.68 to 3.20", "species O": [2.2]}, "height_over_the_clean_face's_outermost_heavy_atom_ang": 0.1, "binding_energy_eV": {"r²SCAN": 31.38, "RPBE": 31.39, "PBEsol": 31.4}, "shifts": [{"from": "the substrate's own line", "eV": {"r²SCAN": -0.01, "RPBE": 0.0, "PBEsol": 0.01}, "initial-state_part_in_r²SCAN_eV": 0.16, "final-state_part_in_r²SCAN_eV": -0.17}], "in_r²SCAN": {"bader_charge_without_and_with_the_hole_e": [0.25, -0.31], "range_of_the_like_atoms'_initial-state_shifts_from_this_one_eV": [-0.04, 0.02], "correction_for_the_hole's_images_already_included_eV": 0.0}}, {"line": "W 4f7/2", "atom": "W7", "which_is": "surface W bonded to 10 W, and to C of the species", "atoms_like_it_with_itself": 1, "bond_lengths_ang": {"W": "2.69 to 3.33", "species C": [2.2]}, "height_over_the_clean_face's_outermost_heavy_atom_ang": 0.0, "binding_energy_eV": {"r²SCAN": 31.11, "RPBE": 31.12, "PBEsol": 31.12}, "shifts": [{"from": "the substrate's own line", "eV": {"r²SCAN": -0.28, "RPBE": -0.27, "PBEsol": -0.27}, "initial-state_part_in_r²SCAN_eV": -0.12, "final-state_part_in_r²SCAN_eV": -0.16}], "in_r²SCAN": {"bader_charge_without_and_with_the_hole_e": [0.23, -0.35], "correction_for_the_hole's_images_already_included_eV": 0.0}}], "agreement_of_the_functionals": {"shifts_whose_sign_they_agree_on": 6, "shifts_whose_sign_they_disagree_on": 0, "other_shifts_within_0.1_eV_of_zero_in_one_or_more": 1, "their_mean_span": "0.14 eV, or 9% of the shifts' mean size"}, "clean_face's_top_atoms'_binding_energies_in_r²SCAN_eV": ["W bonded to 10 W, 0.0 Å deep: 31.16", "W bonded to 14 W, 2.2 Å deep: 31.40"], "structure": {"about": "In Å, with z along the outward normal. The atoms with lines are numbered, and the rest of the species and the slab's nearest atoms follow.", "cell_ang": [[10.951, 0.0, 0.0], [-3.65, 10.325, 0.0], [0.0, 0.0, 22.0]], "atoms": ["O1 0.00 0.00 0.00", "C2 1.33 0.40 0.42", "O3 2.10 -0.84 0.57", "C4 1.28 1.05 1.78", "C5 0.48 2.33 1.88", "W6 2.72 -1.41 -1.46", "W7 1.84 1.27 -1.54", "H 0.46 2.69 2.91", "H 0.92 3.12 1.26", "H -0.55 2.19 1.55", "H 2.31 1.22 2.08", "H 0.86 0.30 2.48", "H 1.61 -1.50 1.10", "W -0.10 -1.44 -1.54", "W -0.99 1.19 -1.52", "W 3.57 -3.95 -1.57", "W 4.52 1.22 -1.59", "W 5.40 -1.36 -1.58", "W 2.70 2.52 -3.78", "W 0.86 3.79 -1.58", "W 0.86 -0.09 -3.71", "W 1.76 -2.66 -3.72", "W 3.58 -0.08 -3.73", "W 3.60 3.79 -1.60", "W -0.05 2.49 -3.73", "W 4.49 -2.66 -3.73", "W 0.84 -3.97 -1.58", "W 8.12 -1.40 -1.60"]}, "run_times": ["the ground state of a slab in VASP, in PBEsol and then RPBE and then r²SCAN (75 atoms): 2,869 s on 16 vCPUs (Intel Xeon).", "a core hole of a slab in VASP, in PBEsol and then RPBE and then r²SCAN, 7 runs (75 atoms): 3,934 to 6,529 s each on 16 vCPUs (AMD EPYC, Intel Xeon)."]}